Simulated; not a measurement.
{"formula": "Sr2MgCu2", "space_group": "P4/mbm", "property": "electric field gradients and quadrupole couplings", "method": {"name": "r²SCAN", "program": "dft", "known_error": "In our tests on 74 crystals, 83 quadrupole couplings of various elements lay typically 10% from the measured ones, and within 25% four times in five, though small ones can be far off."}, "notes": ["The gradients are for atoms at rest. Vzz is the tensor's principal value of largest size. A coupling is the size of eQVzz/h, for the isotope's tabulated quadrupole moment Q (Stone, IAEA, INDC(NDS)-0833, 2021)."], "caution": "Some of these results are doubtful; see the notes after them.", "values": {"sites": {"Sr": {"Vzz_1e21_V_per_m2": -2.29, "asymmetry": 0.97, "isotope": "87Sr", "quadrupole_coupling_size_MHz": 16.9, "highest_NQR_line_MHz": 2.59}, "Mg": {"Vzz_1e21_V_per_m2": 0.54, "asymmetry": 0.0, "isotope": "25Mg", "quadrupole_coupling_size_MHz": 2.62, "highest_NQR_line_MHz": 0.785}, "Cu": {"Vzz_1e21_V_per_m2": 3.32, "asymmetry": 0.19, "Vzz_axis": "along c", "isotope": "63Cu", "quadrupole_coupling_size_MHz": 17.7, "highest_NQR_line_MHz": 8.88}}}, "structure": {"cell": {"a": 7.886, "c": 4.335}, "sites": [["Sr", "4g", 0.18, 0.68, 0], ["Mg", "2b", 0, 0, 0.5], ["Cu", "4h", 0.3901, 0.8901, 0.5]], "relaxed_in": "r²SCAN", "starting_structure": "a calculated one from the Alexandria database"}, "ground_state": {"method": "r²SCAN", "program": "dft", "energy_above_hull_meV_per_atom": 80, "magnetic_order": "none"}, "notes_on_the_results": {"notes": ["By Löwdin's projections, Cu's d orbitals hold 9.81 electrons, and dxy + dx²−y² − (dxz + dyz)/2 − dz² is +0.01, with z along the axis of Vzz. These counts move charge from anions to cations, so they compare only between sites with like neighbours, and to about 0.03 electron. A positive imbalance makes Vzz more positive, but uneven p orbitals, which aren't counted, often outweigh it.", "At Sr and Mg, a coarser mesh of k-points may change the gradient by up to a quarter, or by 0.04 × 10²¹ V/m² where it is small.", "Where the asymmetry is near 1, Vzz's sign and axis say little.", "The remaining notes are on the crystal's structure and ground state.", "Another structure of this formula, one from Alexandria in space group Immm, lies 9 meV per atom below the crystal."]}, "run_times": {"this_property": ["r²SCAN single point with electric field gradients (10 atoms, 1,536 k-points): 20 s on 16 vCPUs (Intel Xeon).", "r²SCAN single point with electric field gradients (10 atoms, 640 k-points): 61 s on 4 vCPUs (Intel Xeon).", "r²SCAN single point (10 atoms, 350 k-points): 57 s on 4 vCPUs (Intel Xeon).", "Together these used 13 vCPU-minutes."]}}